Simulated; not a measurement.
{"formula": "YPdF7", "space_group": "P2_1/c", "property": "band gap", "method": {"name": "HSE06, without phonons or spin–orbit coupling, but for the values that name the coupling", "program": "dft", "known_error": "We have no test on such crystals, and in our tests on nine compounds of Pd, Pt or Ir without moments, none an oxide, fluoride or chloride, HSE06 missed the measured gap by 0.3 eV on average, either way."}, "notes": ["If this gap lies between the filled and the empty d levels of Pd, excitations within that shell can absorb light far below it.", "HSE06's band edges were sought on its k-mesh, at points where the ground state's bands lie at or near their edges, and where its own levels pointed to a narrower gap. So a place that symmetry doesn't fix is usually taken from those bands, and is only rough.", "Coordinates of k are in the reciprocal axes of the conventional cell."], "structure": {"cell": {"a": 8.732, "b": 5.404, "c": 11.793, "beta": 117.67}, "sites": [["Y", "4e", 0.1871, 0.2371, 0.264], ["Pd", "4e", 0.272, 0.7412, 0.0427], ["F", "4e", 0.0259, 0.7471, 0.9517], ["F", "4e", 0.0345, 0.5983, 0.7307], ["F", "4e", 0.2563, 0.5581, 0.1759], ["F", "4e", 0.277, 0.0378, 0.1323], ["F", "4e", 0.2746, 0.0626, 0.4601], ["F", "4e", 0.2945, 0.5703, 0.4144], ["F", "4e", 0.4813, 0.2231, 0.3615]], "relaxed_in": "r²SCAN", "starting_structure": "a guess, made by putting other elements into another crystal's structure, and relaxing or resizing it with learned potentials"}, "values": {"band_gap_eV": 4.12, "gap_type": "direct", "valence_top_at": "near k = (0.5, 0.43, 0)", "conduction_bottom_at": "near k = (0.5, 0.43, 0)", "least_direct_gap_eV": 4.12, "band_gap_with_spin_orbit_eV": 4.09}, "ground_state": {"method": "r²SCAN", "program": "dft", "energy_above_hull_meV_per_atom": 0, "band_gap_eV": 2.36, "magnetic_order": "none"}, "notes_on_the_results": {"notes": ["The gap with spin–orbit coupling is HSE06's, less the 0.03 eV that the coupling takes from the gap in r²SCAN on this structure."]}, "run_times": {"this_property": ["HSE06 single point with band energies (36 atoms, 30 k-points, bands at 8 k-points): 50 s on 32 vCPUs (AMD EPYC).", "r²SCAN+SOC single point with band energies (36 atoms, 24 k-points, with a search for the band edges over many further k-points): 32 s on 16 vCPUs (AMD EPYC).", "Together these used 35 vCPU-minutes.", "Of these, the runs added for a study of the band edges with spin–orbit coupling (methods run: r²SCAN+SOC) used 8.5 vCPU-minutes.", "A calculation may also rest on runs that weren't added for it."]}}